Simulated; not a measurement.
{"material": "amorphous SiO₂/largely crystalline HfO₂ with an oxide layer of Nd", "family": "dipole layers between amorphous silica and largely crystalline hafnia", "design": {"dopant": "Nd", "codopant": null, "share": 50}, "added_cations_1e14_per_cm2": {"Nd": 7.26}, "method": "Learned potentials made this structure. NEP89 quenched the two films, and PET-MAD relaxed them, and then, with every mass set to 25 u, melted the middle of the stack at 5000 K, held it at 3200 K for 4.5 ps, cooled it to 1400 K in 9 ps and then to 100 K, and relaxed it. r²SCAN in our DFT code at 500 eV (PAW, Γ point, dipole correction) then relaxed it for up to 12 steps, towards 0.12 eV/Å. Atoms tagged 0 stayed where the potentials put them, and those tagged 2 moved as one body. The undoped stacks' and crystalline oxides' values were calculated beforehand in our DFT code, with the same PAW files. A threshold shift is the vacuum step of a blank, which is the same stack with a layer of HfO₂, less this stack's. The learned potential is poor for open 4f shells, so it melted La in place of Nd, and only the DFT relaxation tells the two apart. There Nd is trivalent, with its 4f electrons held in the core, so their levels are left out of the gap.", "check_against_measurements": "This method missed its check: for six elements, differences between mean shifts were 0.32 V off, where 0.25 was allowed and predicting no change gives 0.44. That supports a large change's direction, and not its size. The other quantities are unchecked. No measured shift was compared for Nd.", "limits": "There is no silicon channel, gate metal or fixed charge, and the layer was put at the interface by hand. The potentials have no explicit long-range electrostatics. PET-MAD's energies favour large dipoles more than r²SCAN's do, so it probably exaggerates differences between layers. The slab's free faces can set its gap. The melt's height is fixed by an assumed volume for each oxide, which the added thickness mostly repeats.", "note": "This is one small glass. Its step scatters from glass to glass by 0.6 to 1.2 V, depending on the layer, so only the mean of many is a prediction. A state's shares are as our DFT code divides it among the atoms, and another division would give other shares.", "caution": "Some of these results are doubtful; see the notes after them.", "zero_of_the_shifts": "The blank only adds HfO₂ to HfO₂, which should shift nothing, yet its vacuum step lies 0.26 ± 0.05 V from that of the stack with no layer, for an unknown cause. So the zero of these shifts is unsure by about that much, and those from the blank were mostly more negative than the measured ones.", "threshold_shift_of_all_cells_V": {"mean": -0.508, "standard_error": 0.069, "cells": 127, "mean_from_the_stack_with_no_layer": -0.242}, "r2SCAN": {"vacuum_step_hafnia_less_silica_eV": -1.264, "slab_gap_eV": 4.463, "highest_filled_state_shares": {"Si": 0.0, "O": 0.95, "Hf": 0.04, "Nd": 0.01}, "lowest_empty_state_shares": {"Si": 0.0, "O": 0.39, "Hf": 0.6, "Nd": 0.0}, "threshold_shift_V": -0.828, "largest_force_left_eV_per_angstrom": 0.118, "dopants": {"Nd": {"effective_coordination_number": 5.54, "oxygen_bond_angstrom": 2.381, "share_of_its_oxygens_on_Si": 0.41, "share_of_its_oxygens_on_Hf": 0.56}}, "Si_O_Si_bridges": 42, "oxygens_on_one_Si": 12, "O_O_bonds": 0}, "structure_from_the_learned_potentials": {"cell_angstrom": [10.5, 10.5, 29.0], "elements": "Si O Si Si Si O O O O Si O O Si O O O O O Si O O Si O O Si Si O Si O Si O O O O Si O O Si O Si O O O Si Si O Si Si Si O Si O O O Si O O O O O O O O Si O O O O O Si O O O Hf Hf Hf Hf Hf Hf O Hf O Hf O O O O O Hf Hf O O O O Hf O O O Hf O O O O O Hf O O O O Hf Hf Hf Hf O O O O O O O O Hf O Hf O O O Hf O O O O Hf O O O O Hf O Hf O O Hf O Nd Nd Nd O O O Nd O O O Nd O Nd O O Nd Nd O O O", "tags": "11110110001110111110001100100110001001000111100100111100011001000011011112122121111121212221122221111212121121221211221111211221112211222222122211111111111111111111", "positions_angstrom": [[8.737, 6.806, 12.158], [9.782, 10.355, 11.786], [6.058, 7.698, 11.723], [2.685, 7.936, 9.236], [8.864, 7.868, 6.199], [9.915, 2.513, 11.739], [2.073, 7.714, 10.677], [5.533, 2.681, 6.536], [7.373, 4.471, 5.896], [2.384, 2.802, 8.752], [2.934, 10.229, 13.347], [9.39, 4.324, 10.078], [4.949, 4.765, 11.42], [10.433, 10.126, 8.427], [7.862, 5.776, 15.583], [8.841, 1.255, 9.652], [8.966, 7.35, 10.562], [3.167, 1.61, 9.529], [7.85, 7.389, 9.322], [9.747, 3.645, 5.247], [7.304, 3.575, 8.34], [9.928, 2.061, 5.627], [5.5, 6.183, 12.02], [9.872, 7.426, 13.094], [4.35, 5.27, 8.656], [6.373, 3.944, 7.047], [3.502, 9.423, 9.342], [0.784, 9.171, 7.415], [3.167, 4.187, 8.537], [2.253, 5.155, 12.72], [0.898, 4.554, 11.933], [6.188, 0.344, 5.517], [8.029, 0.079, 7.363], [1.421, 7.861, 8.1], [0.153, 3.675, 10.808], [2.064, 2.247, 7.288], [4.922, 0.519, 7.87], [5.917, 1.701, 11.727], [10.311, 8.581, 6.278], [8.949, 4.845, 6.029], [3.718, 6.763, 8.736], [2.033, 6.563, 13.444], [7.395, 7.679, 12.656], [8.452, 4.595, 8.826], [4.228, 0.394, 9.318], [1.906, 10.106, 6.732], [2.13, 1.106, 6.155], [9.031, 1.127, 11.265], [5.07, 1.144, 6.37], [5.334, 5.141, 7.388], [4.534, 10.058, 13.363], [4.915, 9.784, 14.929], [5.348, 0.806, 10.474], [7.521, 5.847, 9.153], [7.746, 10.481, 5.757], [3.649, 1.097, 5.572], [9.071, 6.394, 5.524], [5.279, 4.818, 9.868], [5.545, 3.301, 11.876], [9.815, 1.931, 7.256], [0.899, 1.515, 5.156], [5.284, 0.996, 13.06], [9.45, 4.824, 7.586], [9.256, 0.728, 8.195], [8.181, 7.773, 7.684], [7.981, 8.925, 5.317], [3.355, 4.894, 11.548], [7.545, 1.563, 11.861], [8.751, 1.072, 5.04], [7.19, 4.378, 15.988], [6.516, 7.998, 10.147], [1.093, 3.056, 9.681], [0.349, 8.588, 18.824], [6.994, 9.078, 23.531], [5.198, 7.501, 18.58], [8.744, 6.493, 22.432], [5.242, 1.242, 22.43], [3.671, 4.671, 19.914], [5.242, 6.491, 22.433], [8.823, 6.241, 20.282], [6.951, 4.936, 19.86], [8.616, 3.739, 19.994], [8.707, 2.295, 18.593], [2.407, 3.351, 16.64], [1.741, 10.372, 23.9], [1.518, 0.823, 16.31], [10.497, 5.085, 21.953], [2.099, 3.524, 19.591], [10.493, 9.08, 23.532], [1.742, 6.492, 22.436], [10.49, 10.334, 21.948], [6.847, 8.742, 18.078], [3.527, 0.953, 18.094], [3.491, 10.329, 21.946], [10.493, 3.828, 23.534], [6.994, 2.355, 22.142], [1.74, 2.678, 23.957], [1.913, 7.028, 16.535], [8.718, 7.537, 18.563], [3.572, 5.937, 18.364], [10.397, 6.068, 18.233], [8.744, 7.929, 23.959], [1.693, 0.671, 20.117], [5.242, 10.37, 23.902], [6.889, 10.212, 19.719], [10.494, 7.61, 22.142], [10.488, 3.256, 18.341], [9.92, 1.747, 14.318], [8.741, 10.371, 23.906], [3.657, 10.388, 19.765], [8.744, 1.242, 22.431], [3.493, 9.078, 23.53], [10.324, 10.22, 19.841], [1.743, 7.932, 23.96], [5.221, 9.017, 19.944], [7.496, 10.414, 15.48], [6.995, 10.328, 21.946], [3.492, 7.604, 22.144], [4.841, 7.486, 16.55], [8.602, 9.029, 19.927], [5.26, 6.268, 20.336], [9.08, 3.5, 13.63], [10.492, 2.362, 22.139], [1.762, 2.086, 18.014], [5.577, 4.281, 16.09], [6.994, 7.605, 22.143], [8.74, 5.12, 23.903], [1.739, 7.154, 18.524], [8.703, 1.043, 20.307], [10.119, 0.787, 18.134], [5.243, 2.678, 23.956], [3.489, 5.077, 21.95], [10.491, 4.753, 19.763], [5.381, 3.766, 19.569], [6.99, 5.079, 21.948], [3.492, 2.355, 22.142], [5.241, 5.119, 23.906], [3.492, 3.826, 23.533], [8.744, 2.679, 23.959], [1.74, 1.244, 22.428], [1.684, 6.105, 20.284], [5.243, 7.929, 23.956], [6.993, 3.826, 23.531], [1.743, 5.121, 23.913], [1.089, 8.845, 12.38], [3.578, 5.32, 15.917], [10.428, 6.602, 15.253], [6.989, 6.279, 18.368], [10.488, 4.309, 14.642], [5.091, 8.85, 12.36], [1.615, 2.335, 14.562], [0.823, 8.948, 14.878], [7.128, 1.01, 18.157], [2.821, 4.16, 13.889], [6.845, 8.12, 15.57], [5.274, 0.975, 20.343], [2.8, 9.278, 16.032], [8.58, 5.227, 12.503], [9.045, 8.092, 16.618], [9.783, 10.374, 15.819], [6.109, 1.433, 16.09], [7.734, 3.547, 17.309], [7.49, 3.23, 14.798], [3.156, 8.652, 18.585]]}, "structure_after_r2SCAN": {"cell_angstrom": [10.5, 10.5, 29.0], "elements": "Si O Si Si Si O O O O Si O O Si O O O O O Si O O Si O O Si Si O Si O Si O O O O Si O O Si O Si O O O Si Si O Si Si Si O Si O O O Si O O O O O O O O Si O O O O O Si O O O Hf Hf Hf Hf Hf Hf O Hf O Hf O O O O O Hf Hf O O O O Hf O O O Hf O O O O O Hf O O O O Hf Hf Hf Hf O O O O O O O O Hf O Hf O O O Hf O O O O Hf O O O O Hf O Hf O O Hf O Nd Nd Nd O O O Nd O O O Nd O Nd O O Nd Nd O O O", "tags": "11110110001110111110001100100110001001000111100100111100011001000011011112122121111121212221122221111212121121221211221111211221112211222222122211111111111111111111", "positions_angstrom": [[8.669, 6.654, 12.037], [9.73, 10.318, 11.778], [6.043, 7.66, 11.654], [2.681, 7.927, 9.238], [8.864, 7.868, 6.199], [9.917, 2.486, 11.725], [2.078, 7.686, 10.673], [5.533, 2.681, 6.536], [7.373, 4.471, 5.896], [2.384, 2.802, 8.752], [2.799, 10.139, 13.028], [9.343, 4.28, 10.055], [4.938, 4.735, 11.373], [10.433, 10.126, 8.427], [7.712, 5.513, 15.294], [8.818, 1.238, 9.655], [8.94, 7.292, 10.49], [3.171, 1.611, 9.532], [7.82, 7.373, 9.273], [9.747, 3.645, 5.247], [7.304, 3.575, 8.34], [9.928, 2.061, 5.627], [5.469, 6.158, 11.982], [9.894, 7.156, 12.907], [4.35, 5.27, 8.656], [6.373, 3.944, 7.047], [3.493, 9.419, 9.329], [0.784, 9.171, 7.415], [3.167, 4.187, 8.537], [2.234, 5.035, 12.584], [0.859, 4.611, 11.78], [6.188, 0.344, 5.517], [8.029, 0.079, 7.363], [1.421, 7.861, 8.1], [0.113, 3.643, 10.756], [2.064, 2.247, 7.288], [4.922, 0.519, 7.87], [5.88, 1.676, 11.706], [10.311, 8.581, 6.278], [8.949, 4.845, 6.029], [3.718, 6.763, 8.736], [2.099, 6.355, 13.479], [7.389, 7.611, 12.586], [8.435, 4.599, 8.808], [4.216, 0.384, 9.307], [1.906, 10.106, 6.732], [2.13, 1.106, 6.155], [9.009, 1.117, 11.27], [5.07, 1.144, 6.37], [5.334, 5.141, 7.388], [4.383, 9.995, 13.197], [4.65, 9.729, 14.787], [5.358, 0.778, 10.448], [7.48, 5.838, 9.096], [7.746, 10.481, 5.757], [3.649, 1.097, 5.572], [9.071, 6.394, 5.524], [5.308, 4.776, 9.835], [5.504, 3.268, 11.87], [9.815, 1.931, 7.256], [0.899, 1.515, 5.156], [5.198, 0.936, 13.005], [9.45, 4.824, 7.586], [9.256, 0.728, 8.195], [8.181, 7.773, 7.684], [7.981, 8.925, 5.317], [3.345, 4.898, 11.406], [7.52, 1.587, 11.874], [8.751, 1.072, 5.04], [6.923, 4.242, 15.9], [6.493, 7.986, 10.092], [1.061, 3.003, 9.648], [0.161, 8.364, 18.43], [6.792, 8.776, 23.094], [4.991, 7.262, 18.168], [8.542, 6.192, 21.996], [5.039, 0.941, 21.993], [3.479, 4.417, 19.489], [5.04, 6.19, 21.997], [8.637, 5.963, 19.825], [6.774, 4.634, 19.354], [8.478, 3.45, 19.72], [8.51, 2.086, 18.255], [2.189, 3.192, 16.305], [1.539, 10.071, 23.464], [1.298, 0.661, 15.927], [10.295, 4.784, 21.516], [1.871, 3.282, 19.203], [10.291, 8.779, 23.095], [1.54, 6.191, 22.0], [10.287, 10.033, 21.511], [6.615, 8.578, 17.63], [3.318, 0.658, 17.631], [3.288, 10.028, 21.509], [10.291, 3.527, 23.097], [6.792, 2.054, 21.705], [1.538, 2.377, 23.521], [1.743, 6.888, 16.203], [8.528, 7.302, 18.164], [3.354, 5.716, 17.962], [10.215, 5.854, 17.795], [8.542, 7.628, 23.522], [1.496, 0.434, 19.703], [5.04, 10.069, 23.466], [6.683, 9.977, 19.26], [10.292, 7.309, 21.705], [10.258, 3.043, 17.888], [9.606, 1.641, 14.164], [8.538, 10.07, 23.47], [3.458, 10.142, 19.346], [8.542, 0.941, 21.995], [3.291, 8.777, 23.094], [10.126, 9.98, 19.415], [1.54, 7.631, 23.524], [5.026, 8.767, 19.53], [7.328, 10.125, 15.023], [6.792, 10.027, 21.51], [3.29, 7.303, 21.708], [4.63, 7.277, 16.144], [8.395, 8.792, 19.494], [5.06, 5.983, 19.893], [8.794, 3.409, 13.588], [10.29, 2.061, 21.702], [1.566, 1.877, 17.622], [5.323, 4.195, 15.878], [6.792, 7.304, 21.706], [8.538, 4.819, 23.467], [1.546, 6.926, 18.162], [8.489, 0.78, 19.88], [9.9, 0.558, 17.73], [5.041, 2.377, 23.519], [3.287, 4.776, 21.514], [10.291, 4.507, 19.345], [5.162, 3.487, 19.201], [6.788, 4.778, 21.511], [3.29, 2.054, 21.706], [5.038, 4.818, 23.469], [3.289, 3.525, 23.097], [8.542, 2.378, 23.523], [1.538, 0.943, 21.992], [1.475, 5.838, 19.882], [5.041, 7.628, 23.52], [6.791, 3.525, 23.095], [1.54, 4.82, 23.476], [0.936, 8.756, 12.277], [3.335, 5.2, 15.557], [10.296, 6.449, 15.061], [6.776, 6.141, 17.976], [10.33, 4.174, 14.43], [5.083, 8.803, 12.295], [1.316, 2.261, 14.31], [0.657, 8.805, 14.616], [6.958, 0.839, 17.714], [2.75, 3.879, 13.61], [6.67, 7.933, 15.259], [5.079, 0.719, 19.892], [2.599, 9.152, 15.819], [8.368, 5.098, 12.353], [8.848, 7.905, 16.235], [9.578, 10.193, 15.49], [5.908, 1.129, 15.698], [7.421, 3.654, 17.376], [7.304, 2.953, 14.885], [2.939, 8.436, 18.208]]}, "notes_on_the_results": {"known_limit": "Where our DFT code holds a lanthanide's 4f shell in the core, it uses pslibrary's PAW files with an added f projector. That projector was set by agreement with VASP, so a repeat in VASP isn't wholly independent. "}, "run_times": ["melt and quench of 2 cells with the learned potential PET-MAD, 64 runs (164 atoms): 2,869 to 5,592 s each on 4 vCPUs (AMD EPYC, Intel Xeon).", "r²SCAN relaxation in our DFT code, 127 runs (164 atoms): 146 to 1,504 s each on 16 vCPUs (AMD EPYC, Intel Xeon).", "HSE06 single point in our DFT code, 4 runs (164 atoms): 504 to 680 s each on 16 vCPUs (AMD EPYC, Intel Xeon)."]}